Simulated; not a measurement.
{"formula": "Ca2TiTaO6", "space_group": "P2_1/m", "property": "dielectric response", "method": {"name": "r²SCAN+U (U = 1.4 eV on Ti) finite displacements for the vibrations and the Born charges, by forces and Berry phases, and HSE06 perturbation theory for the electronic permittivity, at 0 K, in its magnetic order", "program": "dft", "known_error": "In our tests of this method on magnetic insulators in which HSE06 gave a value, most of them with a U, the electronic permittivity was typically 5% from the measured one (12 crystals, whose mean errors reached 10%), and the static one typically 7% (15, many measured at room temperature, whose mean errors reached 21%)."}, "notes": ["Perturbation theory here doesn't take r²SCAN with spin, so the electronic permittivity is HSE06's, on the same structure.", "The indices and the reflectance, at normal incidence, hold well below the gap and above the vibrations, and the polarisability is by Clausius and Mossotti's relation. A single permittivity is a mean over directions, and the single index and the reflectance follow from the mean electronic permittivity. The principal indices are listed lowest first, and the birefringence is their spread.", "Tensors have x along a and y in the plane of a and b, and a Born tensor is that of the atom at its site's listed position, with a row for each direction of the field. An element's sites are numbered in the structure's order.", "The listed frequencies are harmonic, at Γ and transverse, with each degenerate set given once. Stability away from Γ wasn't calculated.", "The values leave out spin–orbit coupling.", "The remaining notes are on the crystal's structure and ground state.", "r²SCAN+U can choose the wrong magnetic order, or give one to a crystal that really has none.", "A U can give moments to a compound with one d electron that really has none, as it does the metal SrVO₃, and VO₂, whose ions really pair."], "caution": "Some of these results are doubtful; see the notes after them.", "structure": {"cell": {"a": 5.478, "b": 7.697, "c": 5.656, "beta": 90.24}, "sites": [["Ca", "2e", 0.0143, 0.25, 0.4382], ["Ca", "2e", 0.4858, 0.25, 0.9547], ["Ti", "2a", 0, 0, 0], ["Ta", "2d", 0.5, 0, 0.5], ["O", "2e", 0.5974, 0.25, 0.5297], ["O", "2e", 0.9083, 0.25, 0.0253], ["O", "4f", 0.2117, 0.0489, 0.6964], ["O", "4f", 0.3058, 0.0507, 0.2136]], "relaxed_in": "r²SCAN+U (U = 1.4 eV on Ti)", "starting_structure": "a calculated one from the Materials Project"}, "values": {"static_permittivity": 26.6, "electronic_permittivity": 4.44, "ionic_permittivity": 22.2, "refractive_index": 2.11, "principal_refractive_indices": [2.08, 2.099, 2.139], "birefringence": 0.06, "reflectance_below_the_gap": 0.127, "electronic_polarisability_Å3_per_formula_unit": 15.2, "static_permittivity_tensor": [[19.0, 0, 0.6], [0, 40.3, 0], [0.6, 0, 20.6]], "electronic_permittivity_tensor": [[4.45, 0, -0.07], [0, 4.33, 0], [-0.07, 0, 4.54]], "born_charges_e": [{"site": "Ca1", "mean": 2.44, "tensor": [[2.7, 0, 0.21], [0, 2.41, 0], [0.15, 0, 2.21]]}, {"site": "Ca2", "mean": 2.48, "tensor": [[2.29, 0, -0.04], [0, 2.42, 0], [-0.23, 0, 2.73]]}, {"site": "Ti", "mean": 4.09, "tensor": [[3.57, 0.05, -0.03], [-0.71, 4.98, 0.28], [0.21, 0.13, 3.71]]}, {"site": "Ta", "mean": 6.92, "tensor": [[6.74, -0.82, 0.46], [0.42, 7.0, 0.23], [-0.46, -0.12, 7.02]]}, {"site": "O1", "mean": -2.83, "tensor": [[-1.83, 0, 0.03], [0, -5.07, 0], [0.14, 0, -1.58]]}, {"site": "O2", "mean": -2.74, "tensor": [[-2.07, 0, -0.02], [0, -4.3, 0], [-0.16, 0, -1.84]]}, {"site": "O3", "mean": -2.57, "tensor": [[-3.14, 0.2, 1.1], [0.18, -1.84, -0.02], [1.32, -0.02, -2.74]]}, {"site": "O4", "mean": -2.61, "tensor": [[-2.56, 0.2, -1.4], [0.1, -1.88, 0.21], [-1.14, 0.28, -3.38]]}], "infrared_active_frequencies_cm-1": [103, 121, 136, 137, 146, 163, 177, 201, 210, 226, 227, 243, 270, 276, 282, 290, 303, 317, 317, 327, 335, 343, 366, 373, 425, 431, 453, 499, 531, 544, 555, 575, 580], "permittivity_that_each_adds": [0.66, 1.52, 0.2, 0.16, 0.12, 0.68, 2.86, 0.69, 1.17, 4.58, 0.62, 0.11, 0.8, 1.53, 0.26, 0.05, 0.34, 1.94, 0.04, 0.34, 0.49, 0.16, 0.3, 0.85, 0.04, 0.04, 0.2, 0.02, 0.0, 0.08, 0.57, 0.43, 0.36], "other_optical_frequencies_cm-1": [158, 172, 184, 188, 198, 212, 227, 231, 259, 294, 319, 339, 340, 355, 436, 440, 462, 475, 563, 608, 617, 724, 764, 843], "highest_polar_longitudinal_frequency_cm-1": 785}, "ground_state": {"method": "r²SCAN+U", "program": "dft", "energy_above_hull_meV_per_atom": 0, "magnetic_order": "antiferromagnetic"}, "notes_on_the_results": {"notes": ["Of the 22.2 that the ions add to the mean permittivity, 4.58 comes from the vibration at 226 cm⁻¹ (kinetic energy 58% Ti and 32% O), 2.86 from that at 177 cm⁻¹ (65% Ca and 20% O) and 1.94 from that at 317 cm⁻¹ (64% O and 17% Ti). The lowest vibration that adds 0.1 or more is at 103 cm⁻¹ (58% Ta, 20% O, 12% Ca and 11% Ti), and adds 0.66. The polar vibrations' mean frequency, weighted by what each adds and taken over inverse squares, is 204 cm⁻¹.", "The lowest optical vibration's kinetic energy is 58% Ta, 20% O, 12% Ca and 11% Ti, and the highest one's 99% O.", "Where the gap without exact exchange is narrow or closed, as it is here, HSE06's electronic permittivity can be far off.", "The structure's symmetry forbids piezoelectricity.", "For comparison, the crystal was relaxed again and calculated wholly in PBEsol, with a U of 4 eV on Ti. Its volume there is 0.6% smaller. Its gap on the k-mesh is then 1.75 eV. That gives a mean electronic permittivity of 4.95 and a static one of 26.6, with the lowest vibration at 100 cm⁻¹. That relaxation, and any run in PBEsol with phonons or Berry phases, count in this record's times, but not in its values."]}, "run_times": {"this_property": ["r²SCAN+U finite-difference Γ-point phonons with their ground state (40 atoms, 48 k-points, spin-polarised): 59 min on 16 vCPUs (Intel Xeon).", "r²SCAN+U single point with Berry-phase polarisation, 35 runs (40 atoms, 5×5×5 k-mesh, spin-polarised): 81 s to 14 min each on 16 vCPUs (Intel Xeon), summing to 2.2 h.", "HSE06 single point (40 atoms, 3×3×3 k-mesh, spin-polarised): 20 min on 16 vCPUs (Intel Xeon).", "HSE06 DFPT permittivity and Born charges with their ground state (40 atoms, 3×3×3 k-mesh, further k-points of its own for the field's response, spin-polarised): 38 min on 32 vCPUs (Intel Xeon).", "PBEsol+U single point, 3 runs (40 atoms, spin-polarised): from 10 s (3×3×3 k-mesh) to 36 s (90 k-points) on 16 vCPUs (Intel Xeon), summing to 62 s.", "PBEsol+U search for the lowest filling of the orbitals (40 atoms, 8 k-points, spin-polarised, light settings): 3.3 min on 4 vCPUs (Intel Xeon).", "PBEsol+U relaxation (40 atoms, 3×3×3 k-mesh, spin-polarised, 5 steps): 25 s on 16 vCPUs (Intel Xeon).", "PBEsol+U single point with band energies, 2 runs (40 atoms, 90 k-points, spin-polarised): 55 s (bands at 26 k-points) and 89 s (bands at 65 k-points) on 16 vCPUs (Intel Xeon).", "PBEsol+U DFPT Γ-point phonons, permittivity and Born charges with their ground state (40 atoms, 36 k-points, further k-points of its own for the field's response, spin-polarised): 10 min on 16 vCPUs (Intel Xeon).", "Together these used 80 vCPU-hours."]}}